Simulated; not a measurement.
{"formula": "SmCoIn5", "space_group": "P4/mmm", "property": "surface energy and work function", "of": {"face": "(0 0 1)", "terminations": ["2 In, with Co at 1.43 Å beneath it as cut", "SmIn, with 2 In at 2.32 Å beneath it as cut"]}, "method": {"name": "r²SCAN on a slab", "program": "our DFT code", "known_error": "In our r²SCAN tests, work functions were 0.2 eV too low on average and up to 0.7 (37 faces of 16 crystals), and five elements' mean surface energies within 21% of measurement; compounds' are untested."}, "notes": ["The surface stress is rough: in our test on one face of a metal, it went from 0.8 to 1.9 N/m with the mesh and the thickness.", "The cut breaks 19.2 In–In (3.26 Å) and 19.2 Sm–In (3.26 Å) bonds per nm², for the two new faces together.", "The slab's two sides differ, so its energy and stress are their means, and any pair of numbers is in the order of the terminations.", "The slab is bare and stoichiometric. A learned potential (PET-OMat) chose its cut and starting positions, from which r²SCAN relaxed it, with its middle held. A reconstruction may have been missed, and no other thickness was tried.", "The remaining notes are on the crystal's structure and ground state.", "Sm is calculated as trivalent, with its 4f electrons held in the core, so their moment and levels are left out. Its PAW file is pslibrary's, regenerated with an added f projector that was set by agreement with VASP.", "r²SCAN puts the magnetic metals Cr, Fe and Co too low in energy beside many of their compounds, so one that has been made can seem unstable, most of all where that element is among its competing phases."], "structure": {"cell": {"a": 4.564, "c": 7.507}, "sites": [["Sm", "1a", 0, 0, 0], ["Co", "1b", 0, 0, 0.5], ["In", "1c", 0.5, 0.5, 0], ["In", "4i", 0, 0.5, 0.3096]], "relaxed_in": "r²SCAN", "starting_structure": "a calculated one from the Open Quantum Materials Database", "slab": {"atoms": 14, "thickness_A": 15.0, "surface_cell": {"a": 4.56, "b": 4.56, "gamma": 90.0}}}, "values": {"mean_surface_energy_J_per_m2": 0.91, "work_function_eV": [4.03, 3.44], "mean_tensile_surface_stress_averaged_over_directions_N_per_m": 1.5, "outer_atoms_move_out_from_slab_middle_A": [{"In": 0.07}, {"Sm": -0.11, "In": -0.07}]}, "ground_state": {"method": "r²SCAN", "program": "our DFT code", "energy_above_hull_meV_per_atom": 1, "magnetic_order_without_4f_moments": "none"}, "run_times": {"this_property": ["The learned potential PET-OMat, first guess at the structure, which DFT may not use (7 atoms): 12 s on 4 vCPUs (AMD EPYC).", "The learned potential PET-OMat, screening and relaxations of candidate slabs, 3 runs (at most 112 atoms): from 28 s (1 face) to 3.7 min (13 faces) on 16 vCPUs, summing to 4.7 min.", "Our DFT code, r²SCAN relaxation in a fixed cell, 4 runs (cell with vacuum): from 12 s (14 atoms, 64 k-points, 4 steps) to 71 s (21 atoms, 40 k-points, 6 steps) on 16 vCPUs, summing to 3.1 min.", "Our DFT code, r²SCAN single point, 4 runs: from 20 s (14 atoms, 720 k-points) to 1.7 min (42 atoms, 48 k-points, cell with vacuum) on 16 vCPUs, summing to 4.5 min.", "Our DFT code, r²SCAN single point, 4 runs: from 35 s (7 atoms, 1,296 k-points) to 94 s (7 atoms, 1,458 k-points) on 4 vCPUs (Intel Xeon), summing to 4.6 min.", "Together these used 3.6 vCPU-hours.", "These runs were for 4 cuts of its faces together."]}}